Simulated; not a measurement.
{"step": "TiCpCl3* + SiI3* → TiCpCl2* + SiClI3*", "abbreviations": {"Cp": "cyclopentadienyl, C5H5"}, "face": "Ti₅Si₃(0001)", "about": "Part of a network of reactions for the thermal atomic layer deposition of Ti5Si3 on itself. The slab was cut from the crystal at rev-vdW-DF2's lattice (a = 7.444, c = 5.105 Å), and is 7.7 Å thick, with its lowest 53% of atoms held and Si and Ti outermost. In rev-vdW-DF2 it had the lowest surface energy of 13 endings of 3 low-index faces that aren't polar, each in its smallest cell, at chemical potentials midway between those of the film's equilibria with its two neighbouring solids. It's a magnet in rev-vdW-DF2, with up to 0.3 μB on an atom, and the learned potentials that proposed its structures take no spin. In rev-vdW-DF2's tests of this slab with Cl, CO and an adatom, a finer k-mesh than the energies' moved an energy of adsorption by up to 0.005 eV (0.2%), and more held layers by 0.08 eV (3.8%), where the percentages are of those energies' mean size. The moments lie in the slab's held underside, and the calculated crystal has none. They vary by a few μB a cell with the method and the k-mesh, at little cost in energy. r²SCAN+rVV10 would make the clean slab a stronger magnet, and 10 meV an atom lower than without spin, but that state isn't used.", "method": "Plane-wave PAW DFT in our DFT code. rev-vdW-DF2 made the structures and vibrations, from starts that learned potentials proposed, and r²SCAN+rVV10, optB88-vdW and RPBE are single points on those structures. optB88-vdW is close kin to rev-vdW-DF2, so their agreement shows little, and RPBE has no dispersion, so it binds large fragments too weakly. A star marks what is adsorbed. Each fragment is alone in its cell on a clean face, where a film that grows is crowded and rough. Energies are electronic, with no zero-point energy unless they say so. The slab is Ti54Si36, with its lowest 48 atoms held, in a cell of 1.44 nm² by 27.5 Å, with a dipole correction. Its k-mesh is 2×2 shifted for structures and 2×2 shifted for energies, which are extrapolated from a Gaussian smearing of 0.2 eV. Each energy had a search for lower electronic states. rev-vdW-DF2's also tested for a magnet, and the other methods have spin only where it found one. Wavenumbers are with the slab held still, so by the reduced mass the stretch of a bond to one of its atoms is too low, by up to about half where that atom is much the lighter. Reactants and products are each at their lowest found, and apart, from runs that aren't among those timed here. For a metal complex that any cycle doses, a whole silane, H2, O2, O3 and N2O, that is only among the forms in which it lands from the gas. Atoms count as bonded within 1.22 times the sum of their covalent radii plus 0.1 Å, and hollows of different stacking aren't told apart.", "search": "The learned potential PET-MAD began 36 scans and 80 guesses with the bonds half made, and refined the lowest. Another learned potential climbed from 32 copies of the lowest tops. DFT tried 1 of the lowest paths, and a lower one may exist. Moves between sites and conformers are taken to be faster than the step. One calculator jumped between all these structures, which is the likely cause of any warning on its trajectory's energy.", "known_errors": ["Against 15 barriers of small molecules on Ru, Rh, Ir and NiAl, derived from measurements (three are those of functionals that match molecular beams, one of them RPBE), the mean absolute error was 0.41 eV (46% of the mean size) in rev-vdW-DF2, 0.50 (55%) in r²SCAN+rVV10, 0.35 (39%) in optB88-vdW and 0.16 (18%) in RPBE. On average rev-vdW-DF2 put the 7 from the gas 0.56 eV (77%) too low, the 5 splittings on the surface 0.29 eV (31%) too low and the 3 recombinations 0.28 eV (22%) too high. In rev-vdW-DF2, 29 differences between them of over 0.2 eV (0.87 on average) were 58% off, and 86% had the right sign. So rev-vdW-DF2 missed our pass mark (0.2 eV and 25%, with differences under 50% off and 85% right in sign). RPBE met it. Trends between faces are barely tested. No measured case had a halogen, a precursor or a large ligand, or was on Mo or a silicide.", "In all 26 whole reactions that were checked against tabulated enthalpies (of metal halides, carbonyls and RuO₄), all four methods put the way from the gaseous precursor to the film too far uphill, by a mean 1.6 to 1.9 eV a molecule (47% to 57% of the mean size). Their spread doesn't show this error, and how it's shared among the steps is unknown.", "A random 162 steps were searched again on PET-MAD alone, about three times as hard and from another seed. In rev-vdW-DF2 its top was over 0.1 eV lower (about 14% of a typical barrier) in 24, and that much higher in 11. Only 10 of the lower ones were converged saddles that lead to the products, and those were at most 0.5 eV lower.", "As a test of the program alone, VASP made r²SCAN+rVV10 single points on the same structures for 1099 steps of smaller fragments without spin. Its barriers differed from our DFT code's by a mean 0.004 eV (0.6% of their mean size), and by at most 0.03."], "outcome": "On the lowest proposed path DFT couldn't converge this step's saddle, so the barrier is only an estimate, which may be too high or too low. The top is no stationary point: DFT relaxed it with its reacting coordinates held where PET-MAD's path was highest, and with springs on any other bond within the adsorbate that was about to part. ", "reaction_energy_eV": {"rev-vdW-DF2": 0.88, "r²SCAN+rVV10": 1.16, "optB88-vdW": 0.95, "RPBE": 1.22, "range": "0.34 eV, 32% of their mean size (0.28 eV without RPBE)", "signs": "agree"}, "in_rev-vdW-DF2": {"apart": {"TiCpCl3*": "Ti to 2 Ti; Cl to 1 Ti (×3)", "SiI3*": "I to 1 Ti (×3); Si to 3 Ti", "TiCpCl2*": "Ti to 3 Si and 4 Ti; C to 1 Ti (×3); C to 2 Ti (×2); Cl to 1 Ti (×2)", "SiClI3*": "I to 1 Ti (×3)"}, "at_the_top": {"bonds_to_the_slab_Å": {"Ti1–Ti(s)": [3.23, 3.32], "C8–Ti(s)": [2.64], "H9–Ti(s)": [2.12], "Cl12–Ti(s)": [2.38], "Cl14–Ti(s)": [2.37], "I15–Ti(s)": [2.81, 2.89], "I17–Ti(s)": [2.91]}, "own_bonds_Å": {"Ti1–C2": 2.36, "Ti1–C4": 2.37, "C2–C4": 1.42, "Ti1–C6": 2.38, "C4–C6": 1.41, "Ti1–C8": 2.35, "C6–C8": 1.43, "Ti1–C10": 2.36, "C2–C10": 1.41, "C8–C10": 1.43, "Ti1–Cl12": 2.39, "Ti1–Cl13": 2.28, "Ti1–Cl14": 2.5, "I15–Si16": 2.87, "Si16–I17": 2.65, "Si16–I18": 2.55}, "bader_charge_e": -1.37, "bader_charges_e": {"Ti1": 1.5, "C2": -0.11, "C4": -0.11, "C6": -0.11, "C8": -0.28, "C10": -0.12, "Cl12": -0.64, "Cl13": -0.57, "Cl14": -0.65, "I15": -0.48, "Si16": 0.76, "I17": -0.42, "I18": -0.44}, "work_function_eV": {"clean": 4.54, "with_it": 4.72}, "d_band_centre_of_the_bonded_atoms_when_clean_eV": 0.95, "moment_of_the_cell_μB": {"clean": 1.9, "with_it": 1.72}, "largest_move_of_a_slab_atom_Å": 0.3, "wavenumbers_cm-1": "7i 17 25 32 47 48 54 63 68 73 82 82 88 101 108 131 147 153 156 177 223 243 248 254 269 282 289 324 343 391 584 592 804 812 815 831 875 910 923 981 1042 1046 1065 1128 1223 1334 1372 1416 1421 2769 3135 3140 3147 3156", "structure_Å": "Ti1 0.00 0.00 2.78; C2 -0.71 -1.43 4.51; H3 -1.35 -1.00 5.28; C4 0.71 -1.44 4.52; H5 1.34 -1.02 5.29; C6 1.15 -2.01 3.31; H7 2.18 -2.16 3.00; C8 0.00 -2.34 2.52; H9 -0.01 -3.10 1.71; C10 -1.15 -2.00 3.30; H11 -2.18 -2.12 2.97; Cl12 -2.22 0.72 2.28; Cl13 0.07 1.74 4.26; Cl14 2.36 0.67 2.30; I15 7.19 2.98 2.17; Si16 4.61 2.71 3.41; I17 4.15 5.23 2.76; I18 5.26 3.00 5.86; Ti(s) -1.52 0.64 0.00; Ti(s) 1.72 0.66 0.02; Ti(s) 0.08 -2.01 -0.10; Ti(s) 6.56 1.59 -0.19; Ti(s) 8.13 4.38 -0.18; Ti(s) 4.84 4.47 0.04"}}, "notes": ["TiCpCl3* is taken as it lands from the gas, with no full bond from its Ti to the slab. A form with one may be much lower, and may be the one in which it lands on another face.", "SiClI3* is taken as it lands from the gas, with no full bond from its Si to the slab. A form with one may be much lower, and may be the one in which it lands on another face.", "Past the top further bonds part, to give TiCpCl2* + SiClI* + 2 I*, so the path doesn't end at the equation's products, and any backward rate follows only from detailed balance."], "doubts": ["Some of these results are doubtful; see the notes after them."], "notes_on_the_results": {"doubts": ["TiCpCl3* has no spin in r²SCAN+rVV10, which would make the slab a stronger magnet. Its energy includes rev-vdW-DF2's change with spin less the clean slab's, of -0.01 eV.", "TiCpCl3* had the program's warning on its electronic state: unconfirmed state.", "SiI3* has no spin in r²SCAN+rVV10, which would make the slab a stronger magnet. Its energy includes rev-vdW-DF2's change with spin less the clean slab's, of -0.01 eV.", "SiI3* had the program's warning on its electronic state: unconfirmed state.", "TiCpCl2* has no spin in r²SCAN+rVV10, which would make the slab a stronger magnet. Its energy includes rev-vdW-DF2's change with spin less the clean slab's, of -0.05 eV.", "TiCpCl2* had the program's warning on its electronic state: unconfirmed state.", "TiCpCl2* has a ring that lies on the slab, and holds its Ti by only one carbon, so it's well on the way to splitting.", "SiClI3* has no spin in r²SCAN+rVV10, which would make the slab a stronger magnet. Its energy includes rev-vdW-DF2's change with spin less the clean slab's, of 0.00 eV.", "SiClI3* had the program's warning on its electronic state: unconfirmed state.", "SiClI3* has a pose 1.11 eV lower in rev-vdW-DF2 that counts as broken, though its Si–I distance is only 3.16 Å, so its energy depends on where a bond is taken to end.", "The top has no spin in r²SCAN+rVV10, which would make the slab a stronger magnet. Its energy includes rev-vdW-DF2's change with spin less the clean slab's, of -0.01 eV.", "The top had the program's warning on its electronic state: unconfirmed state."]}, "run_times": ["a search for a fragment's poses with the learned potential PET-MAD (104 atoms): 1,333 s on 16 vCPUs (AMD EPYC).", "a search for a step's saddles with the learned potential PET-MAD (108 atoms): 2,585 s on 16 vCPUs (Intel Xeon).", "rev-vdW-DF2 search for a saddle and its ends in our DFT code, with the learned potential PET-MAD choosing the steps (108 atoms): 9,876 s on 16 vCPUs (AMD EPYC).", "rev-vdW-DF2 relaxation of a slab in our DFT code (90 atoms): 550 s on 16 vCPUs (Intel Xeon).", "rev-vdW-DF2 single point on a slab in our DFT code, with a search for lower electronic states, 5 runs (90 to 108 atoms): 37 to 2,031 s each on 16 vCPUs (AMD EPYC).", "r²SCAN+rVV10 single point on a slab in our DFT code, with a search for lower electronic states, 2 runs (90 to 108 atoms): 142 to 351 s each on 16 vCPUs (AMD EPYC, Intel Xeon).", "optB88-vdW single point on a slab in our DFT code, with a search for lower electronic states, 2 runs (90 to 108 atoms): 722 to 834 s each on 16 vCPUs (AMD EPYC).", "RPBE single point on a slab in our DFT code, with a search for lower electronic states, 2 runs (90 to 108 atoms): 937 to 1,630 s each on 16 vCPUs (AMD EPYC).", "searches for saddles and their ends with a learned potential, and not DFT (108 atoms): 60 s on one shared H100.", "rev-vdW-DF2 force constants of an adsorbate by finite differences in our DFT code, 3 runs (108 atoms): 1,661 to 3,360 s each on 16 vCPUs (AMD EPYC, Intel Xeon)."]}